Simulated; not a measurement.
{"material": "amorphous Sn₅₃Ga₃₈Zn₉ oxide", "nominal_atomic_percent": {"Ga": 13.97, "O": 63.24, "Sn": 19.49, "Zn": 3.31}, "how_its_cells_were_made": "The learned potential PET-MAD-S 1.6 cooled 6 melts of about 100 atoms (starting temperature 3300 to 4000 K) at 72 to 88 K/ps, with its pressure corrected to DFT's, to 45% of their starting temperature, and then to 300 K in a few ps. VASP, in r²SCAN+rVV10 without spin, then relaxed each glass's atoms and volume at 0 K. Springs kept the hot anions from pairing. So fast a quench leaves more disorder than a real glass has, and the composition may really crystallise or unmix.", "cell": "Number 3 of 6. One cell's values scatter about the glass's.", "atoms_in_the_cell": {"Ga": 14, "O": 64, "Sn": 20, "Zn": 3}, "structure": {"method": "A learned potential's quench, last relaxed in r²SCAN+rVV10 by our DFT code.", "cubic_cell_side_angstrom": 10.737, "positions_angstrom": {"Ga": [[3.48, 8.34, 3.09], [9.24, 7.73, 1.22], [0.85, 3.17, 1.04], [4.97, 9.72, 5.6], [6.83, 5.31, 9.31], [8.23, 9.49, 9.87], [5.5, 2.55, 8.25], [4.26, 4.5, 3.22], [8.69, 3.79, 7.36], [10.12, 9.44, 7.17], [7.61, 7.7, 7.04], [8.34, 3.44, 4.32], [4.88, 9.95, 8.98], [4.76, 2.53, 0.53]], "O": [[7.39, 2.49, 7.7], [0.52, 5.61, 5.3], [7.71, 7.46, 5.22], [8.16, 9.31, 7.8], [5.96, 0.67, 3.18], [9.83, 10.13, 3.35], [2.03, 4.62, 0.5], [4.49, 6.38, 6.06], [8.81, 0.49, 9.17], [1.14, 10.72, 4.92], [9.99, 2.62, 4.5], [3.04, 4.88, 4.53], [2.1, 8.11, 0.26], [3.76, 2.47, 3.31], [2.93, 10.18, 9.31], [4.69, 2.43, 6.51], [7.34, 1.97, 4.9], [4.94, 8.49, 4.23], [5.53, 6.14, 2.95], [9.23, 6.92, 7.34], [7.15, 4.11, 10.71], [6.71, 10.37, 5.62], [7.89, 3.89, 2.61], [6.05, 6.4, 0.15], [5.75, 0.67, 8.26], [6.36, 1.61, 0.53], [9.21, 9.56, 0.76], [8.46, 1.21, 2.3], [2.26, 9.86, 2.65], [5.07, 9.01, 7.27], [3.77, 5.9, 9.49], [7.22, 9.36, 2.68], [0.72, 0.09, 0.04], [6.52, 6.86, 8.21], [2.26, 7.89, 4.45], [1.12, 6.12, 8.92], [0.48, 0.25, 7.63], [8.68, 4.9, 8.84], [3.95, 0.36, 4.97], [2.64, 7.72, 7.27], [4.48, 8.87, 1.5], [6.39, 9.73, 10.31], [10.71, 8.59, 8.78], [0.09, 7.66, 2.55], [0.52, 4.43, 2.47], [10.5, 8.37, 5.73], [10.29, 6.32, 0.44], [8.44, 7.62, 10.11], [2.76, 4.69, 7.22], [5.71, 4.45, 7.97], [1.13, 1.62, 2.2], [5.57, 3.97, 4.52], [4.32, 8.23, 9.53], [9.17, 0.24, 5.99], [4.01, 0.76, 0.95], [4.87, 4.1, 1.53], [8.02, 6.78, 2.27], [4.15, 2.94, 9.56], [8.46, 4.62, 5.74], [9.96, 2.27, 0.38], [1.33, 2.75, 9.75], [3.1, 6.64, 2.11], [10.18, 2.67, 7.57], [1.74, 2.45, 5.27]], "Sn": [[2.44, 4.39, 9.23], [4.21, 7.07, 0.42], [2.54, 10.19, 0.6], [9.89, 6.54, 9.16], [2.26, 6.33, 5.79], [6.77, 5.19, 1.62], [6.68, 7.65, 3.57], [10.15, 0.45, 1.61], [2.37, 1.13, 3.83], [4.53, 4.39, 6.21], [7.93, 0.19, 3.97], [0.1, 1.49, 5.97], [10.64, 1.42, 9.23], [5.91, 10.54, 1.38], [1.14, 6.14, 1.63], [4.57, 7.09, 7.91], [7.61, 0.53, 7.34], [0.57, 8.98, 4.05], [1.89, 8.25, 9.01], [5.3, 1.91, 4.58]], "Zn": [[9.53, 6.36, 5.52], [8.01, 2.61, 0.95], [0.82, 3.94, 4.34]]}}, "density": {"method": "The volume that VASP's r²SCAN+rVV10 gave after the learned potential's quench.", "known_error": "It was 4% from the measured density (root mean square) in 45 oxide glasses and dense films.", "g_per_cm3": 6.13}, "thermal_conductivity": {"method": "Calculated by the harmonic theory of Allen and Feldman, in r²SCAN+rVV10 without spin, by our plane-wave PAW DFT code. That relaxed the cell's atoms again at its volume, to 0.003 eV/Å, and found its force constants by perturbation theory, at 500 eV and Γ. They were interpolated to 4×4×4 wavevectors, with the long-ranged forces of the Born charges. A mode's diffusivity sums its couplings to the others by the heat flux, and we gave that sum's delta function a Gaussian's standard deviation of 1.1 meV, which is four spacings of the lower half of the modes. The modes have Bose–Einstein statistics, and the structure is frozen at every temperature. Anharmonicity, the long free paths of sound waves, any electrons' heat and a film's interfaces are left out.", "known_error": "It usually reads low, and it failed its check on films. For about 55 bulk oxide glasses at room temperature, it gave a median 0.8 of the measured value, and 0.65 to 1.1 for eight in ten. About a quarter of those were measured as diffusivities, which we multiplied by our own heat capacities. For 19 oxide and nitride films the median was 0.8 too, but that range was 0.5 to 1.6, and it predicted the changes between one laboratory's films no better than assuming none. In–Zn and In–Ga–Zn oxides read 0.45 to 0.75, and no oxide of Hf or Zr could be checked. Other temperatures are nearly unchecked, and the cold values can be much lower still, as Si₃N₄'s was at 100 K.", "at_300_k_w_per_m_k": 0.831, "along_x_y_and_z_at_300_k_w_per_m_k": [0.784, 0.821, 0.889], "by_temperature_w_per_m_k": {"100 K": 0.437, "150 K": 0.594, "200 K": 0.702, "250 K": 0.778, "300 K": 0.831, "400 K": 0.897, "500 K": 0.933, "600 K": 0.954}}, "dielectric_response": {"method": "Perturbation theory in r²SCAN+rVV10 by our DFT code, on a shifted 2×2×2 mesh, with the ions' part from the harmonic modes at Γ. One soft mode can dominate that part in a cell.", "known_error": "These weren't themselves checked against measurements. In 356 oxide cells both constants were a median 2% above those of a method in VASP, whose static constant erred by about 25% against measured oxides. That one was 1.6 to 1.8 times too high for five of nine films with much La or Zr, and only 0.4 to 0.6 of the four highest measured constants, those of Nb₂O₅, SrTa₂O₆, LaLuO₃ and a bismuth borate.", "electronic_dielectric_constant": 4.1, "static_dielectric_constant": 12.9, "mean_born_charges_e": {"Ga": 3.09, "O": -2.04, "Sn": 4.03, "Zn": 2.27}}, "run_times": ["r²SCAN+rVV10 relaxation, perturbation theory with a field and Allen–Feldman sums in our DFT code (101 atoms): 775 s on 16 vCPUs (AMD EPYC)."]}